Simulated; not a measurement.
{"formula": "ZnCo2O4", "space_group": "Fd-3m", "property": "each d shell's own U and V, and the gap and moments with them", "method": {"name": "linear response for U and V in r²SCAN, starting from the crystal as relaxed in r²SCAN+U (U = 2.3 eV on Co)", "program": "dft", "settings": {"element": "Co"}, "run_in": "r²SCAN+U+V", "as_run": ["The DFT code calculated U and V by linear response in r²SCAN, without spin and with no atom moved, and repeated that until they were self-consistent."], "by_quantity": ["band gap: r²SCAN with its own U and V"], "in_general": "U, the repulsion within a d shell, and V, that with the ligands' p shells, come from their occupations' response to shifted levels, self-consistently in r²SCAN, on the ground state's structure and magnetic order. A U belongs to its functional and orbitals, here the 2+ ions'. Gaps missed measured ones by 0.4 eV on average in chlorides, bromides and chalcogenides, and 1 in oxides. MnF₂'s is over 3 eV too narrow. The DFT code calculates the states, their responses and each U and V. Our own scripts take means, gaps and orbitals' shares from its outputs, and the middle of any V that it gives only as a range.", "caveats": ["U and V are calculated, but the orbitals on which they act were chosen here partly for giving gaps nearer to some measured ones, perhaps including this crystal's."]}, "notes": ["The DFT code calculated U and V by linear response in r²SCAN, without spin and with no atom moved, and repeated that until they were self-consistent."], "values": {"mean_U_by_linear_response_in_r²SCAN_in_eV": 7.59, "mean_V_to_the_ligands_by_linear_response_in_r²SCAN_in_eV": 1.06, "band_gap_by_r²SCAN+U+V_in_eV": 3.99, "band_gap_by_r²SCAN+U_with_its_own_U_and_no_V_in_eV": 3.63, "largest_moment_of_an_atom_by_r²SCAN+U+V_in_μB": 0}, "structure": {"origin_choice": 2, "cell": {"a": 8.068}, "sites": [["Zn", "8a", 0.125, 0.125, 0.125], ["Co", "16d", 0.5, 0.5, 0.5], ["O", "32e", 0.2638, 0.2638, 0.2638]], "relaxed_in": "r²SCAN+U (U = 2.3 eV on Co)", "starting_structure": "a calculated one from the Materials Project"}, "notes_on_the_results": {"notes": ["U: Co 7.59 eV. V: Co–O 1.06 eV at 1.91 Å.", "Raising the d levels of one Co atom drives electrons out of its shell at 0.201 per eV with the potential held, and at 0.0837 once the other electrons have responded. U is roughly the difference of those two rates' reciprocals.", "Occupations of the natural d orbitals, out of 1: Co, 7.13 electrons, 1.00 × 3, 0.29 × 2 of each spin.", "Band gap: U and V give 3.99 eV, the same U alone gives 3.63 eV, and plain r²SCAN gives 1.64 eV.", "Within 0.3 eV of the k-mesh's band edges, the valence band is 86% O p, and the conduction band 69% Co d, 9% O p and 22% other orbitals. Here d is counted on the 2+ ions' orbitals, and the other orbitals are all the rest, such as s bands and the other cations' empty shells. So large a U sinks the filled d levels too far: the top came out mostly O p even in oxides whose real top is a 3d shell's, such as LiCoO₂, so this can't show whether the real top is d or p."]}, "run_times": {"this_calculation": ["r²SCAN+U+V self-consistent Hubbard parameters by DFPT with ground states and bands (14 atoms, 2×2×2 k-mesh, 4-point q-mesh): 2.2 min on 4 vCPUs (AMD EPYC)."]}}